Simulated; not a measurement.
{"film": "amorphous In–Ga oxide (In:Ga = 1:2)", "defect": "an oxygen vacancy", "method": "Plane-wave PAW DFT in VASP 6.6.1, with the potentials In_d, Ga_d_GW, Zn, O and H, at 450 eV, in a periodic amorphous cell of about 72 metal atoms, made self-consistent at the one k-point (¼, ¼, ¼). Each run begins with a rough one in PBEsol, which in a charged cell gives a BRMIX warning, as it starts from neutral atoms. Every run is a single point at a structure that r²SCAN relaxed in our DFT code, in a cell that a learned potential had quenched. A defect's structure is a minimum from a search about one site. It needn't be the lowest there, nor its charge the stable one. The cell has one defect for about 100 O, and a uniform background cancels any charge. Its O are matched to the perfect film's by the least movement, which also names any vacant site, and a distance from the defect is from the nearest of that site and its H. r²SCAN and LAK are meta-GGAs, and HSE06 is a screened hybrid. A shift is a core electron's binding energy, as XPS sees it, less its element's mean in the perfect cell. An initial-state shift has no hole, and is that of the depth of r²SCAN's 1s level, for the metals too. A shift with the hole comes from the cost in total energy of taking an electron from one atom's O 1s, In 3d, Ga 2p or Zn 2p shell and out of the cell, while the valence electrons relax, without spin, and the atoms and the other core electrons are held. That cost less the 1s level's depth is set against its mean over eight O, or two atoms of that metal, drawn at random from the perfect cell, and the difference is added to the initial-state shift. A defect's cell is aligned with the perfect one on the levels of the half of the atoms that lie furthest from the defect. The atoms described are any hydroxyl's O, the nearest metal to any H on metal and, where electrons are trapped, the nearby metal or pair of metals whose spheres gain most s electrons in r²SCAN. Beside an H, those must also match the metals that hold the electrons in our DFT code. If that leaves no O or no metal, the most changed one is added, which is that within 4 Å whose 1s level the defect moves most, up or down. In, Ga and Zn count as bonded to O within 2.65, 2.35 and 2.5 Å, and to H within 2.45, 2.2 and 2.25, and H to O within 1.3.", "film's_making": "The film is modelled by 8 cubic, periodic and stoichiometric cells of 180 atoms, with no surface and no hydrogen of their own. A learned potential cooled each from a melt, at 10 K/ps from 1,900 to 700 K, at no pressure. r²SCAN relaxed the cells to zero pressure, though a cube keeps a shear stress of about 1 GPa, and aged them: it put a vacancy (neutral, and +2) or a proton at each O, or a hydride beside each metal atom, relaxed, undid that and relaxed again, and kept any form that was over 0.04 eV lower with no O–O or metal–metal bond. A wider search can still find lower ones. A sputtered or ALD film isn't made so, and its structure may differ.", "known_errors": "An initial-state shift can have the wrong sign beside a defect: in our first 450 or so defects, r²SCAN's hole added 0.4 to 1.0 eV at a hydroxyl, and took 0.3 to 1.0 eV from a metal with trapped electrons, 0.2 ± 0.1 from a hydride's metal and 0.1 ± 0.2 from an O beside a vacancy. Beside a charged defect that was alone, with no free carriers, the shifts would be roughly 0.2 eV higher for each positive charge and lower for each negative one, which can be 100% of them, and that isn't added. The few drawn atoms leave the zero of the shifts with a hole unsure by about 0.04 eV, or 8% of a shift of 0.5 eV. In five defects' cells, a cutoff of 600 eV or four k-points moved r²SCAN's shifts by at most 0.01 eV, or 2% of their mean size. Between gases, such shifts were within about 5% of those of PySCF with all electrons, though each metal had only two or three gases. No larger cell was tried, and no second code has repeated a film.", "lab_check": "Against hydroxyls' measured O 1s shifts in eight crystalline hydroxides and oxyhydroxides, r²SCAN's were 14% (0.16 eV) off on average, mostly too small, which passes our bar of 25%. LAK's and HSE06's were 12% off. In amorphous InGaZnO₄, ZnGa₂O₄ and ZnAl₂O₄, seven separations of O 1s from a metal's line, less the same in that metal's own oxide, were 92% (0.23 eV) off in r²SCAN, which misses that bar, though the sources themselves scatter by 0.1 to 0.3 eV. The shifts of metal–metal bonds in GaSe and InSe had the right sign and were 33% too small, but are too few for a test. No shift at a vacancy or a hydride was checked.", "series": "XPS shifts: oxygen vacancies in amorphous In–Ga oxide (In:Ga = 1:2)", "cell": {"name": "cell 7, site 105", "atoms_with_no_defect": "In24 Ga48 O108", "side_Å": 13.11, "film's_density_g/cm³": 5.82}, "charge": "+2", "metals_about_the_vacant_site_in_the_perfect_film": "InGa2", "atoms_within_4_Å_of_the_defect_or_described_below,_by_their_numbers_in_this_cell,_xyz_in_Å": "the vacant site: 0.00 0.00 0.00; O 105: 0.30 1.70 -0.30; In 8: -1.72 0.96 -0.57; O 97: -1.87 -0.70 0.69; Ga 67: -0.50 -1.75 1.22; Ga 49: 1.66 1.42 0.91; O 151: 1.14 -2.29 0.36; O 147: 2.71 0.46 -0.56; Ga 68: 2.63 -1.36 -0.24; O 144: 2.42 0.08 1.99; O 78: 0.14 -1.34 2.86; O 84: -0.09 -2.11 -2.42; O 126: 0.62 1.97 2.47; O 140: -2.23 1.92 1.36; O 74: -2.24 0.08 -2.43; Ga 43: -0.82 2.96 2.01; Ga 31: 2.70 1.78 -1.93; O 122: -2.06 2.93 -1.17; In 21: -3.10 0.08 2.27; O 86: -0.91 -3.57 1.16; In 4: -0.07 3.69 -1.14; Ga 46: -1.48 -1.46 -3.31; In 1: 1.13 0.40 3.79", "about_this_form": ["A wider search in r²SCAN has since found a lower form at this site and charge.", "The film doesn't go back once this defect is undone, so its changes include a lasting rearrangement."], "atoms": [{"line": "O 1s of atom 147", "is": "the most changed O within 4 Å", "neighbours_(and_how_many_O_each_metal_has)": "Ga at 1.85 Å (4 O), Ga at 1.89 Å (4 O), Ga at 2.05 Å (5 O)", "from_the_defect_Å": 2.8, "in_the_perfect_film": "Ga at 1.85 Å (5 O), Ga at 1.98 Å (5 O), In at 2.23 Å (6 O)", "moved_from_there_Å": 0.84, "initial-state_shift_in_r²SCAN_eV": 0.4, "of_which_the_change_from_the_perfect_film_eV": 1.23, "shift_with_the_hole_eV": {"r²SCAN": 0.31, "LAK": 0.32, "HSE06": 0.32}}, {"line": "Ga 2p of atom 31", "is": "the most changed metal within 4 Å", "neighbours": "O at 1.83, 1.85, 1.89 and 1.91 Å; nearest metal Ga at 3.04 Å", "from_the_defect_Å": 3.76, "in_the_perfect_film": "O at 1.87, 1.92, 1.97, 1.97 and 1.98 Å; nearest metal In at 3.09 Å", "moved_from_there_Å": 0.19, "initial-state_shift_in_r²SCAN_eV": 0.5, "of_which_the_change_from_the_perfect_film_eV": 0.77, "shift_with_the_hole_eV": {"r²SCAN": 0.47, "LAK": 0.51, "HSE06": 0.52}}], "other_atoms_within_4_Å": {"columns": "the atom (and its neighbours), its distance from the defect in Å, its initial-state shift in r²SCAN, and the change in that from the perfect film, in eV", "rows": ["O 105 (In2Ga, was InGa2) 1.75 -0.14 0.28", "In 8 (5 O, was 6 O) 2.05 0.08 0.35", "O 97 (In2Ga) 2.11 0.48 0.95", "Ga 67 (4 O, was 5 O) 2.19 0.24 0.58", "Ga 49 (5 O, was 4 O) 2.37 0.21 0.56", "O 151 (Ga3) 2.58 0.74 0.87", "Ga 68 (4 O, was 5 O) 2.97 0.84 0.73", "O 144 (In2Ga, was InGa2) 3.13 -0.14 -0.22", "O 78 (InGa2) 3.15 0.02 0.18", "O 84 (Ga2) 3.21 -0.68 0.14", "O 126 (InGa2) 3.22 0.11 -0.41", "O 140 (In3Ga) 3.24 -0.14 0.02", "O 74 (InGa2) 3.31 0.53 0.13", "Ga 43 (4 O) 3.67 -0.31 -0.19", "O 122 (In3Ga) 3.76 -0.39 -0.12", "In 21 (5 O) 3.84 0.44 0.31", "O 86 (Ga3) 3.86 0.67 0.44", "In 4 (6 O) 3.86 -0.38 0.16", "Ga 46 (4 O) 3.91 -0.25 0.02", "In 1 (6 O, was 5 O) 3.98 0.19 -0.37"]}, "initial-state_shifts_in_r²SCAN_of_the_cell's_107_O": {"mean_change_from_the_perfect_film_of_the_12_within_4_Å_eV": 0.29, "greatest_eV": {"here": 1.06, "at_the_same_sites_in_the_perfect_film": 1.1}, "number_over_+0.8_eV": {"here": 5, "at_the_same_sites_in_the_perfect_film": 2}}, "rough_addition_to_the_shifts_beside_the_defect_if_it_were_alone,_with_no_background_or_free_carriers,_as_a_point_charge_in_the_film's_calculated_static_permittivity_eV": 0.4, "mean_seconds_for_one_hole_on_16_vCPUs,_with_the_last_two_starting_from_r²SCAN's_orbitals": {"the start in PBEsol": 306, "r²SCAN": 478, "LAK": 683, "HSE06": 3132}, "run_times": ["r²SCAN ground state, with core levels and field gradients, in VASP, 2 runs (179 to 180 atoms): 566 to 582 s each on 16 vCPUs (AMD EPYC, Intel Xeon).", "single points with a core hole in r²SCAN, then LAK, then HSE06, in VASP, 2 runs (179 atoms): 4,391 to 4,810 s each on 16 vCPUs (AMD EPYC).", "LAK ground state, with core levels and field gradients, in VASP (179 atoms): 877 s on 16 vCPUs (AMD EPYC).", "HSE06 ground state, with core levels and field gradients, in VASP (179 atoms): 3,038 s on 16 vCPUs (Intel Xeon)."]}